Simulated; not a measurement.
{"formula": "Hf3TiSb2", "space_group": "Immm", "property": "surface energy and work function", "of": {"face": "(1 0 1)", "terminations": ["Hf, with Ti at 0.65 Å beneath it as cut", "Sb, with Hf at 0.52 Å beneath it as cut"]}, "method": {"name": "r²SCAN on a slab", "program": "dft", "known_error": "In our r²SCAN tests on four faces of Fe and Ni, work functions were 0.25 to 1.0 eV too low, and Fe's mean surface energy matched measurement; other magnets' are untested."}, "notes": ["The slab was started in the crystal's magnetic order, and no other was tried at the face.", "The surface stress is rough: in our test on one face of a metal, it went from 0.8 to 1.9 N/m with the mesh and the thickness.", "The moments are sizes, for each element's outermost atoms, however deep those lie. Each is within a sphere whose radius is about 0.4 of its atom's shortest bond, so a change in that bond at the face changes the value by that alone.", "The cut breaks 15.0 Hf–Sb (2.90 to 2.93 Å), 12.0 Hf–Hf (3.30 to 3.72 Å), 6.0 Hf–Ti (2.88 Å) and 6.0 Ti–Sb (2.87 Å) bonds per nm², for the two new faces together.", "The slab's two sides differ, so its energy and stress are their means, and any pair of numbers is in the order of the terminations.", "The slab is bare and stoichiometric. A learned potential (PET-OMat) chose its cut and starting positions, from which r²SCAN relaxed it, with its middle held. A reconstruction may have been missed, and no other thickness was tried.", "The values leave out spin–orbit coupling."], "caution": "Some of these results are doubtful; see the notes after them.", "values": {"mean_surface_energy_J_per_m2": 1.67, "work_function_eV": [3.13, 4.3], "mean_tensile_surface_stress_averaged_over_directions_N_per_m": 1.4, "outer_atoms_move_out_from_slab_middle_A": [{"Hf": -0.35}, {"Sb": 0.03}], "moment_within_spheres_of_topmost_atoms_μB": [{"Ti": 1.28}, {"Ti": 1.01}], "their_moment_within_spheres_in_the_crystal_μB": [{"Ti": 0.76}, {"Ti": 0.76}]}, "structure": {"cell": {"a": 3.912, "b": 4.217, "c": 15.302}, "sites": [["Hf", "2a", 0, 0, 0], ["Hf", "4j", 0.5, 0, 0.1735], ["Ti", "2c", 0.5, 0.5, 0], ["Sb", "4j", 0.5, 0, 0.3628]], "relaxed_in": "r²SCAN", "starting_structure": "a calculated one from the Alexandria database", "slab": {"atoms": 24, "thickness_A": 15.2, "surface_cell": {"a": 4.22, "b": 8.17, "gamma": 105.0}}}, "ground_state": {"method": "r²SCAN", "program": "dft", "energy_above_hull_meV_per_atom": 4, "magnetic_order": "antiferromagnetic"}, "notes_on_the_results": {"notes": ["Relaxing moves Hf atoms by up to 1.1 Å, so the values are of a face that has rearranged, and may no longer end as it was cut.", "Another cut of this face gives 1.65 J/m², as the mean of its two sides.", "Another cut of this face gives 1.67 J/m².", "The remaining notes are on the crystal's structure and ground state.", "Only some starts reach its moments, and DFT often gives such a metal moments that the real one lacks, so this one's may not be real."]}, "run_times": {"this_property": ["The learned potential PET-OMat, first guess at the structure, which DFT may not use (12 atoms): 14 s on 4 vCPUs (AMD EPYC).", "The learned potential PET-OMat, screening and relaxations of candidate slabs, 3 runs (at most 96 atoms): from 68 s (1 face) to 4.0 min (12 faces) on 16 vCPUs (AMD EPYC), summing to 6.4 min.", "r²SCAN relaxation in a fixed cell, 7 runs (spin-polarised, cell with vacuum): from 3.8 min (24 atoms, 45 k-points, 4 steps) to 35 min (36 atoms, 25 k-points, 10 steps) on 16 vCPUs (Intel Xeon), summing to 2.2 h.", "r²SCAN single point, 11 runs (spin-polarised): from 1.7 min (24 atoms, 91 k-points, cell with vacuum) to 21 min (48 atoms, 49 k-points, cell with vacuum) on 16 vCPUs (Intel Xeon), summing to 1.9 h.", "Together these used 67 vCPU-hours.", "These runs were for 7 cuts of its faces together."]}}